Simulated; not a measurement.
{"material": "amorphous Ta₇₂Si₂₈ oxide", "nominal_atomic_percent": {"O": 70.24, "Si": 8.33, "Ta": 21.43}, "how_its_cells_were_made": "The learned potential PET-MAD-S 1.6 cooled 6 melts of about 102 atoms (starting temperature 4300 to 4500 K) at 95 to 99 K/ps, with its pressure corrected to DFT's, to 45% of their starting temperature, and then to 300 K in a few ps. VASP, in r²SCAN+rVV10 without spin, then relaxed each glass's atoms and volume at 0 K. Springs kept the hot anions from pairing. So fast a quench leaves more disorder than a real glass has, and the composition may really crystallise or unmix.", "cell": "Number 5 of 6. One cell's values scatter about the glass's.", "atoms_in_the_cell": {"O": 71, "Si": 8, "Ta": 22}, "structure": {"method": "A learned potential's quench, last relaxed in r²SCAN+rVV10 by our DFT code.", "cubic_cell_side_angstrom": 11.471, "positions_angstrom": {"O": [[2.7, 8.15, 4.3], [2.96, 8.44, 8.62], [6.61, 10.84, 11.2], [8.78, 5.58, 2.38], [7.14, 9.83, 7.24], [9.14, 8.58, 6.19], [10.75, 6.01, 0.95], [5.03, 8.19, 6.94], [11.36, 11.02, 11.23], [5.58, 9.75, 4.69], [5.85, 1.78, 11.3], [9.93, 0.19, 1.9], [0.91, 2.1, 10.24], [11.23, 3.67, 8.43], [8.15, 6.45, 11.1], [2.96, 10.08, 6.41], [5.64, 3.34, 1.88], [11.41, 7.52, 10.03], [3.43, 3.91, 5.42], [2.15, 6.75, 1.47], [1.84, 5.72, 4.26], [4.59, 10.66, 8.28], [2.83, 11.07, 10.28], [6.66, 3.03, 6.45], [0.45, 9.89, 3.47], [9.86, 10.79, 5.08], [10.68, 3.39, 0.44], [2.94, 2.23, 3.35], [7.12, 9.43, 1.92], [9.77, 9.07, 2.77], [2.94, 10.9, 3.69], [0.41, 8.73, 0.64], [0.42, 8.84, 5.71], [9.35, 9.35, 11.46], [0.78, 0.36, 5.57], [6.75, 4.81, 3.85], [8.92, 3.11, 2.16], [7.31, 7.46, 4.0], [7.39, 8.68, 9.56], [9.14, 6.94, 8.52], [7.78, 1.5, 4.5], [10.48, 1.61, 3.96], [9.76, 9.78, 8.76], [4.78, 6.69, 9.7], [7.14, 5.37, 9.18], [9.96, 6.98, 4.42], [5.19, 5.43, 7.39], [4.2, 5.18, 3.1], [11.46, 5.11, 6.27], [5.15, 4.39, 10.93], [1.46, 11.34, 1.57], [1.25, 5.2, 10.63], [10.14, 1.71, 6.5], [2.79, 1.7, 0.65], [4.61, 7.78, 2.71], [2.59, 6.03, 7.16], [0.86, 9.91, 9.03], [5.97, 7.92, 0.11], [9.74, 4.83, 10.22], [8.81, 4.15, 7.71], [7.34, 0.85, 1.84], [5.97, 0.5, 6.21], [4.82, 0.1, 1.66], [7.6, 5.99, 6.13], [6.11, 5.82, 1.43], [3.22, 1.37, 5.81], [1.15, 2.89, 6.33], [5.27, 2.23, 4.4], [1.92, 0.65, 7.9], [7.55, 3.88, 0.08], [9.34, 4.25, 5.06]], "Si": [[1.75, 1.37, 6.48], [10.63, 0.71, 5.29], [3.73, 2.49, 4.76], [6.16, 0.51, 0.8], [6.01, 3.31, 0.3], [6.48, 1.8, 5.4], [8.66, 5.87, 9.61], [5.72, 4.78, 2.63]], "Ta": [[9.19, 4.57, 0.86], [3.12, 0.69, 2.29], [8.51, 8.69, 7.96], [10.29, 8.87, 4.7], [8.84, 1.46, 2.89], [6.12, 6.1, 10.98], [5.45, 10.19, 6.64], [1.58, 0.62, 11.17], [8.48, 5.76, 4.27], [10.99, 10.12, 1.8], [7.4, 9.17, 11.41], [4.09, 7.0, 7.98], [1.94, 9.73, 4.85], [0.67, 6.79, 0.18], [6.16, 8.65, 3.3], [1.82, 4.86, 5.93], [6.91, 4.73, 7.23], [10.99, 9.38, 10.19], [3.06, 6.67, 3.08], [0.06, 3.8, 10.24], [2.7, 10.35, 8.44], [10.28, 3.63, 6.69]]}}, "density": {"method": "The volume that VASP's r²SCAN+rVV10 gave after the learned potential's quench.", "known_error": "It was 4% from the measured density (root mean square) in 45 oxide glasses and dense films.", "g_per_cm3": 5.88}, "thermal_conductivity": {"method": "Calculated by the harmonic theory of Allen and Feldman, in r²SCAN+rVV10 without spin, by our plane-wave PAW DFT code. That relaxed the cell's atoms again at its volume, to 0.003 eV/Å, and found its force constants by perturbation theory, at 500 eV and Γ. They were interpolated to 4×4×4 wavevectors, with the long-ranged forces of the Born charges. A mode's diffusivity sums its couplings to the others by the heat flux, and we gave that sum's delta function a Gaussian's standard deviation of 1.2 meV, which is four spacings of the lower half of the modes. The modes have Bose–Einstein statistics, and the structure is frozen at every temperature. Anharmonicity, the long free paths of sound waves, any electrons' heat and a film's interfaces are left out.", "known_error": "It usually reads low, and it failed its check on films. For about 55 bulk oxide glasses at room temperature, it gave a median 0.8 of the measured value, and 0.65 to 1.1 for eight in ten. About a quarter of those were measured as diffusivities, which we multiplied by our own heat capacities. For 19 oxide and nitride films the median was 0.8 too, but that range was 0.5 to 1.6, and it predicted the changes between one laboratory's films no better than assuming none. In–Zn and In–Ga–Zn oxides read 0.45 to 0.75, and no oxide of Hf or Zr could be checked. Other temperatures are nearly unchecked, and the cold values can be much lower still, as Si₃N₄'s was at 100 K.", "at_300_k_w_per_m_k": 0.588, "along_x_y_and_z_at_300_k_w_per_m_k": [0.564, 0.61, 0.591], "by_temperature_w_per_m_k": {"100 K": 0.326, "150 K": 0.426, "200 K": 0.496, "250 K": 0.548, "300 K": 0.588, "400 K": 0.644, "500 K": 0.679, "600 K": 0.702}}, "dielectric_response": {"method": "Perturbation theory in r²SCAN+rVV10 by our DFT code, on a shifted 2×2×2 mesh, with the ions' part from the harmonic modes at Γ. One soft mode can dominate that part in a cell.", "known_error": "These weren't themselves checked against measurements. In 356 oxide cells both constants were a median 2% above those of a method in VASP, whose static constant erred by about 25% against measured oxides. That one was 1.6 to 1.8 times too high for five of nine films with much La or Zr, and only 0.4 to 0.6 of the four highest measured constants, those of Nb₂O₅, SrTa₂O₆, LaLuO₃ and a bismuth borate.", "electronic_dielectric_constant": 3.56, "static_dielectric_constant": 13.5, "mean_born_charges_e": {"O": -2.28, "Si": 3.77, "Ta": 5.99}}, "run_times": ["r²SCAN+rVV10 relaxation, perturbation theory with a field and Allen–Feldman sums in our DFT code (101 atoms): 594 s on 16 vCPUs (AMD EPYC)."]}